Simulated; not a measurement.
{"material": "amorphous Ga₅₀Zn₅₀ oxide", "nominal_atomic_percent": {"Ga": 22.22, "O": 55.56, "Zn": 22.22}, "how_its_cells_were_made": "The learned potential PET-MAD-S 1.6 cooled 6 melts of about 99 atoms (starting temperature 2900 to 3300 K) at 64 to 72 K/ps, with its pressure corrected to DFT's, to 45% of their starting temperature, and then to 300 K in a few ps. VASP, in r²SCAN+rVV10 without spin, then relaxed each glass's atoms and volume at 0 K. Springs kept the hot anions from pairing. So fast a quench leaves more disorder than a real glass has, and the composition may really crystallise or unmix.", "cell": "Number 1 of 6. One cell's values scatter about the glass's.", "atoms_in_the_cell": {"Ga": 22, "O": 55, "Zn": 22}, "structure": {"method": "A learned potential's quench, last relaxed in r²SCAN+rVV10 by our DFT code.", "cubic_cell_side_angstrom": 10.639, "positions_angstrom": {"Ga": [[3.69, 4.84, 4.38], [2.85, 4.36, 1.41], [7.77, 3.62, 3.14], [3.73, 8.23, 7.18], [9.21, 6.81, 4.59], [4.14, 1.64, 4.61], [6.75, 5.43, 5.4], [9.9, 5.68, 7.52], [2.37, 2.49, 8.52], [9.43, 7.6, 10.11], [10.05, 8.63, 7.27], [5.73, 6.12, 2.27], [6.6, 8.25, 4.77], [6.74, 0.38, 3.7], [7.15, 4.81, 8.62], [5.52, 1.96, 9.34], [1.94, 10.39, 6.51], [7.58, 10.22, 9.19], [1.67, 7.19, 9.31], [0.1, 2.77, 2.23], [1.68, 7.32, 4.5], [4.18, 5.3, 9.03]], "O": [[0.02, 2.61, 4.05], [0.16, 9.93, 6.22], [5.18, 1.65, 6.15], [0.79, 2.84, 9.38], [7.57, 2.23, 4.28], [7.45, 7.03, 6.02], [5.13, 4.57, 5.46], [4.89, 7.28, 1.11], [3.25, 6.9, 8.33], [7.82, 8.39, 9.8], [5.42, 9.45, 4.02], [2.96, 4.99, 10.34], [1.8, 7.62, 0.39], [5.2, 1.33, 3.17], [8.96, 3.24, 1.76], [5.89, 6.6, 4.05], [0.15, 6.8, 3.61], [10.09, 6.08, 0.32], [3.67, 10.18, 0.92], [5.86, 6.22, 8.94], [3.73, 1.52, 9.24], [3.83, 5.31, 2.64], [0.85, 5.7, 8.54], [2.53, 8.5, 5.77], [7.41, 6.65, 1.42], [7.37, 4.25, 6.83], [1.58, 1.59, 7.04], [6.19, 1.76, 0.39], [7.3, 10.3, 2.09], [2.38, 8.28, 3.09], [0.13, 8.27, 8.91], [8.85, 0.6, 10.09], [2.76, 0.41, 4.89], [10.55, 4.19, 6.67], [8.4, 9.44, 7.57], [2.88, 9.7, 8.0], [2.42, 5.82, 5.26], [0.61, 1.13, 1.52], [5.48, 8.64, 6.87], [8.4, 4.99, 4.37], [7.32, 10.39, 5.34], [5.48, 3.73, 8.78], [10.19, 7.06, 6.25], [8.15, 3.92, 9.88], [5.75, 9.74, 9.83], [1.02, 4.21, 1.56], [3.14, 4.03, 7.76], [3.4, 2.63, 1.46], [6.69, 1.03, 8.2], [8.53, 6.25, 8.53], [6.33, 4.28, 2.21], [8.3, 8.23, 3.91], [9.08, 1.91, 6.66], [3.05, 3.11, 4.58], [9.79, 8.66, 1.07]], "Zn": [[3.56, 9.38, 4.09], [2.49, 0.99, 1.28], [1.45, 2.2, 5.16], [0.44, 7.24, 1.75], [3.83, 10.2, 9.58], [1.76, 5.02, 6.85], [8.13, 2.23, 0.15], [10.29, 2.44, 7.95], [9.42, 3.38, 5.3], [6.14, 7.68, 10.43], [8.06, 8.46, 2.02], [0.67, 4.6, 10.26], [8.42, 5.13, 0.74], [5.25, 2.74, 1.81], [7.17, 2.29, 6.37], [9.04, 0.11, 6.03], [10.02, 10.52, 0.79], [4.77, 3.4, 6.91], [7.12, 7.69, 7.83], [3.3, 8.24, 1.39], [5.9, 10.52, 6.75], [5.67, 10.49, 1.07]]}}, "density": {"method": "The volume that VASP's r²SCAN+rVV10 gave after the learned potential's quench.", "known_error": "It was 4% from the measured density (root mean square) in 45 oxide glasses and dense films.", "g_per_cm3": 5.31}, "thermal_conductivity": {"method": "Calculated by the harmonic theory of Allen and Feldman, in r²SCAN+rVV10 without spin, by our plane-wave PAW DFT code. That relaxed the cell's atoms again at its volume, to 0.003 eV/Å, and found its force constants by perturbation theory, at 500 eV and Γ. They were interpolated to 4×4×4 wavevectors, with the long-ranged forces of the Born charges. A mode's diffusivity sums its couplings to the others by the heat flux, and we gave that sum's delta function a Gaussian's standard deviation of 1 meV, which is four spacings of the lower half of the modes. The modes have Bose–Einstein statistics, and the structure is frozen at every temperature. Anharmonicity, the long free paths of sound waves, any electrons' heat and a film's interfaces are left out.", "known_error": "It usually reads low, and it failed its check on films. For about 55 bulk oxide glasses at room temperature, it gave a median 0.8 of the measured value, and 0.65 to 1.1 for eight in ten. About a quarter of those were measured as diffusivities, which we multiplied by our own heat capacities. For 19 oxide and nitride films the median was 0.8 too, but that range was 0.5 to 1.6, and it predicted the changes between one laboratory's films no better than assuming none. In–Zn and In–Ga–Zn oxides read 0.45 to 0.75, and no oxide of Hf or Zr could be checked. Other temperatures are nearly unchecked, and the cold values can be much lower still, as Si₃N₄'s was at 100 K.", "at_300_k_w_per_m_k": 0.824, "along_x_y_and_z_at_300_k_w_per_m_k": [0.845, 0.83, 0.796], "by_temperature_w_per_m_k": {"100 K": 0.492, "150 K": 0.631, "200 K": 0.721, "250 K": 0.781, "300 K": 0.824, "400 K": 0.875, "500 K": 0.904, "600 K": 0.921}}, "dielectric_response": {"method": "Perturbation theory in r²SCAN+rVV10 by our DFT code, on a shifted 2×2×2 mesh, with the ions' part from the harmonic modes at Γ. One soft mode can dominate that part in a cell.", "known_error": "These weren't themselves checked against measurements. In 356 oxide cells both constants were a median 2% above those of a method in VASP, whose static constant erred by about 25% against measured oxides. That one was 1.6 to 1.8 times too high for five of nine films with much La or Zr, and only 0.4 to 0.6 of the four highest measured constants, those of Nb₂O₅, SrTa₂O₆, LaLuO₃ and a bismuth borate.", "electronic_dielectric_constant": 3.77, "static_dielectric_constant": 14.6, "mean_born_charges_e": {"Ga": 2.88, "O": -1.99, "Zn": 2.1}}, "run_times": ["r²SCAN+rVV10 relaxation, perturbation theory with a field and Allen–Feldman sums in our DFT code (99 atoms): 569 s on 16 vCPUs (AMD EPYC)."]}